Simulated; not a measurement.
{"material": "amorphous SiO₂/largely crystalline HfO₂ with an oxide layer of 50% La and 50% Lu, at 10.9×10¹⁴ cations/cm²", "family": "thinner and thicker dipole layers between amorphous silica and largely crystalline hafnia", "design": {"dopant": "La", "codopant": "Lu", "share": 50, "cations": 12}, "added_cations_1e14_per_cm2": {"La": 5.44, "Lu": 5.44}, "method": "Learned potentials made this structure. NEP89 quenched the two films, and PET-MAD relaxed them, and then, with every mass set to 25 u, melted the middle of the stack at 5000 K, held it at 3200 K for 4.5 ps, cooled it to 1400 K in 9 ps and then to 100 K, and relaxed it. r²SCAN at 500 eV (PAW, Γ point, dipole correction) then relaxed it for up to 12 steps, towards 0.12 eV/Å. Atoms tagged 0 stayed where the potentials put them, and those tagged 2 moved as one body. The undoped stacks' and crystalline oxides' values were calculated beforehand in the DFT code, with the same PAW files. A threshold shift is the vacuum step of a blank, which is the same stack with a layer of HfO₂, less this stack's. The blank's layer has as many cations as this one. What HSE06 adds to the blank is taken from a blank with eight. No cell was tested for whether bonds still join the silica to the hafnia.", "check_against_measurements": "At this dose the method failed its check. With La, Al and Y, mean shifts from the blank were 0.37 V off, where predicting no shift gives 0.29, though the three came out in the measured order. From the stack with no layer, which wasn't the check's zero, they were 0.20 V off. The measured values were interpolated or scaled from other doses, and the other elements and quantities are unchecked at this one. Measured with La alone, in other stacks: −55 mV for each 10¹⁴/cm² (Suarez-Segovia et al., IEEE Electron Device Letters), and −0.35 V from a cap of unknown dose (Sato et al., VLSI Symposium 2008). No measured shift was compared for Lu.", "limits": "There is no silicon channel, gate metal or fixed charge, and the layer was put at the interface by hand. The potentials have no explicit long-range electrostatics. PET-MAD's energies favour large dipoles more than r²SCAN's do, so it probably exaggerates differences between layers. The slab's free faces can set its gap. The melt's height is fixed by an assumed volume for each oxide, which the added thickness mostly repeats.", "note": "This is one small glass. Its step scatters from glass to glass by 0.6 to 1.2 V, depending on the layer, so only the mean of many is a prediction. A state's shares are as the DFT code divides it among the atoms, and another division would give other shares.", "zero_of_the_shifts": "The blank only adds HfO₂ to HfO₂, which should shift nothing, yet its vacuum step lies 0.41 ± 0.05 V from that of the stack with no layer, for an unknown cause. So the zero of these shifts is unsure by about that much, and those from the blank were mostly more negative than the measured ones.", "threshold_shift_of_all_cells_V": {"mean": -0.626, "standard_error": 0.07, "cells": 127, "mean_from_the_stack_with_no_layer": -0.213}, "r2SCAN": {"vacuum_step_hafnia_less_silica_eV": -0.33, "slab_gap_eV": 3.988, "highest_filled_state_shares": {"O": 0.87, "Si": 0.0, "Hf": 0.02, "La": 0.02, "Lu": 0.09}, "lowest_empty_state_shares": {"O": 0.6, "Si": 0.11, "Hf": 0.02, "La": 0.14, "Lu": 0.12}, "threshold_shift_V": -1.647, "largest_force_left_eV_per_angstrom": 0.321, "dopants": {"La": {"effective_coordination_number": 4.74, "oxygen_bond_angstrom": 2.366, "share_of_its_oxygens_on_Si": 0.23, "share_of_its_oxygens_on_Hf": 0.73}, "Lu": {"effective_coordination_number": 5.52, "oxygen_bond_angstrom": 2.219, "share_of_its_oxygens_on_Si": 0.28, "share_of_its_oxygens_on_Hf": 0.66}}, "Si_O_Si_bridges": 43, "oxygens_on_one_Si": 10, "O_O_bonds": 0}, "structure_from_the_learned_potentials": {"cell_angstrom": [10.5, 10.5, 31.0], "elements": "O O Si O Si O O O O O Si Si O O O O O O O Si O O Si O O O O O Si O O O O Si O Si O Si O O Si O O O Si O O O Si O Si Si Si Si Si O O O O O O O O O Si Si Si Si O Si O Si Hf O O O Hf Hf O O O O O O Hf Hf O O O O O O O O O O O O O O O Hf Hf O O Hf Hf O O Hf Hf O O O Hf O O Hf Hf Hf O Hf O O O O O Hf O O Hf Hf O Hf O O O O Hf Hf O O Hf Hf O La O O Lu La O O La Lu La La O O O O O O O O Lu O Lu Lu La Lu O O O O", "tags": "000100110111100000111011001101010000010101100100101111111100111110000000112212212121222121111221222222112111122221221122112121122211211112121112111111111111111111111111111111", "positions_angstrom": [[3.497, 2.172, 6.447], [4.709, 10.22, 8.774], [0.591, 2.062, 8.809], [7.418, 2.548, 9.512], [2.102, 1.363, 6.457], [1.678, 7.81, 5.349], [0.933, 2.279, 10.393], [2.602, 1.79, 12.475], [9.574, 1.588, 8.465], [8.959, 0.749, 13.454], [7.078, 4.068, 9.89], [8.518, 4.813, 12.426], [3.887, 3.885, 12.402], [1.025, 2.388, 5.792], [9.637, 4.157, 6.54], [4.038, 8.484, 6.001], [7.383, 0.137, 8.416], [5.687, 0.768, 6.607], [4.812, 8.115, 10.918], [4.776, 5.033, 11.692], [0.037, 6.049, 10.351], [10.448, 8.305, 9.082], [4.318, 1.025, 9.706], [8.301, 4.635, 10.798], [1.365, 6.654, 7.73], [8.922, 6.267, 8.161], [8.291, 7.515, 10.371], [2.332, 7.819, 10.015], [2.509, 8.99, 6.107], [0.589, 0.193, 11.836], [2.26, 10.498, 5.582], [5.086, 1.834, 13.717], [4.19, 7.248, 8.378], [8.236, 1.189, 9.284], [9.948, 6.637, 5.814], [6.011, 10.142, 7.748], [7.526, 5.428, 6.12], [3.845, 7.276, 9.944], [5.747, 3.474, 6.522], [4.568, 8.64, 13.596], [4.978, 2.168, 7.062], [5.848, 4.194, 10.903], [9.978, 4.177, 12.919], [4.911, 2.234, 8.705], [9.001, 5.64, 6.669], [9.463, 8.134, 15.979], [5.216, 6.1, 6.482], [1.629, 1.094, 8.006], [2.424, 10.11, 16.04], [0.963, 3.523, 8.169], [5.351, 7.866, 12.445], [9.556, 6.972, 9.48], [4.201, 2.229, 12.483], [1.748, 1.136, 11.276], [8.319, 7.794, 11.961], [3.754, 5.76, 10.608], [4.549, 4.53, 17.703], [8.619, 10.478, 17.06], [6.573, 4.87, 8.575], [2.074, 9.091, 7.66], [9.366, 8.948, 12.332], [4.892, 1.556, 11.138], [8.674, 0.555, 10.735], [2.795, 2.334, 18.366], [9.467, 0.06, 12.086], [6.244, 4.941, 6.968], [4.938, 7.596, 7.01], [1.471, 7.997, 8.655], [6.199, 8.6, 7.282], [1.042, 6.544, 6.131], [1.518, 5.007, 5.847], [0.704, 3.779, 6.567], [9.445, 4.028, 18.018], [9.603, 4.484, 20.126], [6.323, 6.344, 23.836], [9.823, 3.821, 23.646], [6.311, 3.657, 21.584], [8.073, 5.229, 24.128], [8.068, 9.108, 25.581], [2.924, 5.428, 19.885], [6.323, 3.82, 23.644], [8.358, 6.384, 18.313], [2.822, 6.344, 23.837], [6.546, 8.41, 17.115], [4.572, 5.23, 24.128], [1.071, 10.481, 24.113], [8.076, 6.669, 25.648], [0.738, 5.44, 18.351], [9.822, 1.101, 23.828], [6.372, 10.134, 19.618], [9.281, 9.313, 19.341], [6.319, 4.954, 19.944], [1.661, 7.928, 20.51], [4.57, 9.109, 25.585], [4.572, 6.668, 25.651], [0.012, 2.418, 18.067], [6.32, 9.072, 23.632], [4.571, 3.855, 25.597], [9.823, 6.347, 23.826], [4.57, 1.413, 25.642], [9.823, 9.075, 23.63], [6.323, 7.819, 25.218], [2.728, 5.557, 17.382], [4.579, 10.368, 22.031], [2.822, 9.07, 23.631], [4.76, 6.295, 20.319], [9.759, 3.002, 21.531], [1.126, 5.121, 21.982], [4.452, 7.864, 21.504], [1.071, 5.229, 24.126], [9.823, 7.817, 25.213], [1.073, 3.855, 25.598], [1.072, 1.413, 25.644], [0.114, 1.792, 15.212], [2.822, 7.818, 25.219], [2.821, 1.096, 23.826], [1.784, 7.065, 16.45], [4.956, 9.33, 18.253], [9.822, 2.563, 25.226], [6.322, 2.562, 25.224], [1.686, 6.346, 13.497], [2.93, 9.171, 21.432], [8.071, 3.855, 25.6], [7.949, 5.002, 22.062], [2.82, 3.82, 23.643], [1.257, 0.011, 17.093], [1.622, 9.359, 14.84], [4.57, 10.48, 24.112], [1.067, 6.668, 25.648], [6.322, 1.096, 23.83], [9.821, 9.328, 21.292], [0.897, 6.12, 20.281], [8.072, 1.413, 25.646], [8.117, 6.106, 20.356], [5.455, 0.556, 17.264], [4.201, 6.257, 15.855], [4.639, 7.254, 18.543], [1.071, 9.108, 25.584], [8.472, 8.499, 17.628], [8.072, 10.483, 24.113], [7.762, 2.945, 18.277], [3.711, 9.172, 16.455], [6.184, 9.259, 21.471], [2.822, 2.562, 25.222], [1.178, 2.562, 21.169], [0.08, 6.139, 15.292], [2.817, 0.556, 10.198], [8.041, 9.958, 21.977], [2.875, 3.773, 21.47], [5.349, 0.089, 15.088], [9.764, 1.032, 20.562], [9.679, 7.238, 20.978], [1.392, 0.935, 19.429], [9.034, 2.856, 14.396], [1.387, 5.028, 11.74], [5.034, 2.498, 18.562], [4.651, 5.078, 22.034], [7.797, 2.421, 21.185], [1.845, 4.407, 16.076], [7.493, 4.051, 13.365], [1.123, 10.154, 21.907], [8.693, 6.427, 12.761], [3.465, 9.91, 19.565], [9.184, 4.333, 16.023], [8.238, 0.953, 19.05], [3.144, 0.99, 15.563], [10.107, 10.26, 15.474], [2.996, 7.537, 14.747], [6.066, 5.97, 16.915], [1.676, 2.38, 16.484], [6.731, 7.497, 20.619], [4.702, 2.692, 20.87], [5.27, 6.226, 12.663], [6.887, 8.339, 12.482]]}, "structure_after_r2SCAN": {"cell_angstrom": [10.5, 10.5, 31.0], "elements": "O O Si O Si O O O O O Si Si O O O O O O O Si O O Si O O O O O Si O O O O Si O Si O Si O O Si O O O Si O O O Si O Si Si Si Si Si O O O O O O O O O Si Si Si Si O Si O Si Hf O O O Hf Hf O O O O O O Hf Hf O O O O O O O O O O O O O O O Hf Hf O O Hf Hf O O Hf Hf O O O Hf O O Hf Hf Hf O Hf O O O O O Hf O O Hf Hf O Hf O O O O Hf Hf O O Hf Hf O La O O Lu La O O La Lu La La O O O O O O O O Lu O Lu Lu La Lu O O O O", "tags": "000100110111100000111011001101010000010101100100101111111100111110000000112212212121222121111221222222112111122221221122112121122211211112121112111111111111111111111111111111", "positions_angstrom": [[3.497, 2.172, 6.447], [4.709, 10.22, 8.774], [0.591, 2.062, 8.809], [7.418, 2.535, 9.521], [2.102, 1.363, 6.457], [1.678, 7.81, 5.349], [0.959, 2.272, 10.387], [2.636, 1.758, 12.468], [9.574, 1.588, 8.465], [8.75, 0.533, 13.347], [7.029, 4.044, 9.872], [8.411, 4.794, 12.348], [3.954, 3.829, 12.486], [1.025, 2.388, 5.792], [9.637, 4.157, 6.54], [4.038, 8.484, 6.001], [7.383, 0.137, 8.416], [5.687, 0.768, 6.607], [4.912, 8.045, 10.81], [4.771, 4.978, 11.7], [0.034, 6.019, 10.319], [10.448, 8.305, 9.082], [4.32, 1.018, 9.712], [8.228, 4.692, 10.723], [1.365, 6.654, 7.73], [8.922, 6.267, 8.161], [8.262, 7.483, 10.348], [2.348, 7.833, 10.005], [2.509, 8.99, 6.107], [0.558, 0.225, 11.825], [2.26, 10.498, 5.582], [5.176, 1.68, 13.711], [4.19, 7.248, 8.378], [8.236, 1.189, 9.284], [9.948, 6.637, 5.814], [6.011, 10.142, 7.748], [7.526, 5.428, 6.12], [3.836, 7.228, 9.941], [5.747, 3.474, 6.522], [4.482, 8.612, 13.409], [4.978, 2.168, 7.062], [5.75, 4.131, 10.809], [9.809, 4.044, 12.799], [4.911, 2.234, 8.705], [9.001, 5.64, 6.669], [9.233, 7.996, 15.68], [5.216, 6.1, 6.482], [1.629, 1.094, 8.006], [2.305, 10.202, 15.657], [0.963, 3.523, 8.169], [5.38, 7.835, 12.358], [9.556, 6.963, 9.482], [4.255, 2.157, 12.53], [1.761, 1.117, 11.278], [8.32, 7.748, 11.939], [3.705, 5.733, 10.657], [4.465, 4.318, 16.967], [8.097, 10.277, 16.55], [6.573, 4.87, 8.575], [2.074, 9.091, 7.66], [9.449, 8.845, 12.222], [4.908, 1.523, 11.138], [8.666, 0.495, 10.687], [2.36, 2.379, 18.292], [9.451, -0.039, 12.009], [6.244, 4.941, 6.968], [4.938, 7.596, 7.01], [1.471, 7.997, 8.655], [6.199, 8.6, 7.282], [1.042, 6.544, 6.131], [1.518, 5.007, 5.847], [0.704, 3.779, 6.567], [9.029, 3.619, 17.597], [9.206, 4.098, 19.625], [5.929, 5.887, 23.301], [9.429, 3.364, 23.111], [5.851, 3.19, 21.084], [7.678, 4.771, 23.593], [7.674, 8.651, 25.047], [2.519, 5.206, 19.187], [5.928, 3.362, 23.109], [7.69, 6.225, 17.828], [2.428, 5.886, 23.303], [6.146, 8.189, 16.393], [4.178, 4.772, 23.593], [0.677, 10.024, 23.579], [7.681, 6.212, 25.113], [0.045, 5.297, 17.756], [9.427, 0.643, 23.293], [6.093, 9.366, 19.116], [8.95, 9.018, 18.835], [5.898, 4.45, 19.435], [0.967, 7.722, 20.042], [4.176, 8.652, 25.051], [4.178, 6.211, 25.116], [-0.273, 2.163, 17.598], [5.925, 8.615, 23.098], [4.176, 3.398, 25.062], [9.428, 5.889, 23.291], [4.176, 0.956, 25.108], [9.428, 8.618, 23.096], [5.929, 7.361, 24.684], [2.766, 5.56, 16.921], [4.212, 9.901, 21.496], [2.428, 8.612, 23.097], [4.412, 5.889, 19.819], [9.247, 2.592, 21.046], [0.813, 4.862, 21.391], [3.926, 7.423, 20.948], [0.677, 4.772, 23.592], [9.428, 7.359, 24.678], [0.679, 3.398, 25.064], [0.677, 0.955, 25.11], [-0.071, 1.752, 14.917], [2.428, 7.361, 24.684], [2.427, 0.638, 23.292], [1.649, 7.07, 16.211], [4.53, 8.943, 17.84], [9.428, 2.105, 24.691], [5.928, 2.104, 24.69], [1.421, 6.308, 13.333], [2.508, 8.8, 20.917], [7.676, 3.398, 25.066], [7.598, 4.438, 21.524], [2.426, 3.362, 23.108], [1.093, -0.07, 16.732], [1.491, 9.506, 14.428], [4.176, 10.022, 23.577], [0.673, 6.21, 25.113], [5.927, 0.639, 23.295], [9.53, 8.79, 20.754], [0.442, 5.811, 19.694], [7.677, 0.956, 25.112], [7.66, 5.621, 19.82], [5.271, 0.279, 17.152], [3.965, 6.235, 15.362], [4.296, 6.903, 18.037], [0.676, 8.65, 25.05], [8.023, 8.289, 17.171], [7.678, 10.025, 23.578], [7.372, 2.526, 17.832], [3.509, 9.138, 16.016], [5.816, 8.732, 21.02], [2.428, 2.104, 24.687], [0.688, 2.234, 20.871], [-0.13, 5.94, 15.297], [2.818, 0.539, 10.189], [7.679, 9.47, 21.414], [2.426, 3.396, 20.822], [5.621, -0.218, 15.016], [9.347, 0.776, 20.037], [9.173, 6.786, 20.443], [0.976, 0.681, 19.052], [8.746, 2.661, 14.144], [1.311, 4.894, 11.735], [4.657, 2.338, 18.026], [4.207, 4.66, 21.48], [7.255, 1.898, 20.618], [1.72, 4.373, 15.726], [7.28, 4.059, 13.183], [0.731, 9.82, 21.409], [8.621, 6.377, 12.754], [3.024, 9.538, 19.065], [8.697, 4.171, 15.689], [7.67, 0.556, 18.744], [3.058, 1.112, 15.457], [9.921, 10.17, 15.266], [2.7, 7.624, 14.406], [5.984, 5.676, 16.031], [1.468, 2.386, 16.235], [6.256, 6.873, 20.398], [4.274, 2.252, 20.368], [5.352, 6.195, 12.6], [6.91, 8.346, 12.49]]}, "run_times": ["melt and quench of 2 cells with the learned potential PET-MAD, 64 runs (174 atoms): 2,757 to 5,370 s each on 4 vCPUs (AMD EPYC, Intel Xeon).", "r²SCAN relaxation, 128 runs (174 atoms): 119 to 1,285 s each on 16 vCPUs (AMD EPYC, Intel Xeon).", "HSE06 single point, 3 runs (174 atoms): 583 to 1,109 s each on 16 vCPUs (AMD EPYC, Intel Xeon)."]}